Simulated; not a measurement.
{"formula": "Pd5AlSb", "space_group": "P4/mmm", "property": "Mössbauer parameters", "of": {"nucleus": "121Sb"}, "method": {"name": "r²SCAN", "program": "dft", "known_error": "In our tests its isomer shifts missed 16 measured ones by 0.5 mm/s on average, and its quadrupole couplings missed 83 measured ones of various elements, three of them Sb's, by 10% in the median."}, "notes": ["The parameters are for atoms at rest. Velocities are for the γ ray of 37.13 keV. The coupling is eQVzz, for the ground level's tabulated quadrupole moment Q of −543 mb (Stone, IAEA, INDC(NDS)-0833, 2021).", "The isomer shift is against InSb, from the density at the nucleus by a straight line that is fitted to the measured shifts of 16 sites. In our tests that line put InSb itself at +0.47 mm/s, and not at zero. How well it ranks similar crystals hasn't been tested.", "Spin–orbit coupling is left out, which can move the gradients at and beside Sb. In our tests it moved some heavy elements' by next to nothing, and Bi's in Bi₂Se₃ by over half."], "caution": "Some of these results are doubtful; see the notes after them.", "structure": {"cell": {"a": 4.037, "c": 6.927}, "sites": [["Pd", "1a", 0, 0, 0], ["Pd", "4i", 0, 0.5, 0.2869], ["Al", "1b", 0, 0, 0.5], ["Sb", "1c", 0.5, 0.5, 0]], "relaxed_in": "r²SCAN", "starting_structure": "a calculated one from the Alexandria database"}, "values": {"sites": {"Sb": {"isomer_shift_mm_per_s": 0.81, "quadrupole_coupling_mm_per_s": 0.84, "Vzz_1e21_V_per_m2": -1.93, "asymmetry": 0, "Vzz_axis": "along c"}}}, "ground_state": {"method": "r²SCAN", "program": "dft", "energy_above_hull_meV_per_atom": 78, "magnetic_order": "none"}, "notes_on_the_results": {"notes": ["At Sb, a coarser mesh of k-points changes the quadrupole coupling by 0.07 mm/s.", "By Löwdin's projections, Sb's valence shell holds 1.60 s and 3.15 p electrons, of which the p orbital along the axis of Vzz holds 1.07 electrons, and the two across it 1.04 each on average. These counts move charge from anions to cations, so they compare only between sites with like neighbours, and to about 0.03 electron. In our tests an imbalance of under 0.2 electron followed the gradient poorly. In a few test crystals an s electron was worth about −19 mm/s of shift, and a p electron +1.", "The remaining notes are on the crystal's structure and ground state.", "Another structure of this formula, one from OQMD in space group P4/mmm too but with its atoms arranged differently, lies 58 meV per atom below the crystal."]}, "run_times": {"this_property": ["r²SCAN single point with electric field gradients (7 atoms, 3,468 k-points): 18 s on 16 vCPUs (Intel Xeon).", "r²SCAN single point with electric field gradients (7 atoms, 1,690 k-points): 14 s on 4 vCPUs (AMD EPYC).", "r²SCAN single point (7 atoms, 720 k-points): 11 s on 4 vCPUs (AMD EPYC).", "Together these used 6.5 vCPU-minutes."]}}